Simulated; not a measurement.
{"step": "N2* → 2 N*", "face": "Ir(111)", "about": "Part of a network of reactions for the thermal atomic layer deposition of Ir on itself. The slab was cut from the crystal at rev-vdW-DF2's lattice (a = 3.859 Å), and is 11.1 Å thick, with its lowest 67% of atoms held. In rev-vdW-DF2's tests of this slab with Cl, CO and an adatom, a finer k-mesh than the energies' moved an energy of adsorption by up to 0.02 eV (1.0%), a wider cell (where the site was the same) by 0.05 eV (2.3%), and more held layers by 0.06 eV (2.9%), where the percentages are of those energies' mean size.", "method": "Plane-wave PAW DFT in our DFT code. rev-vdW-DF2 made the structures and vibrations, from starts that learned potentials proposed, and r²SCAN+rVV10, optB88-vdW and RPBE are single points on those structures. optB88-vdW is close kin to rev-vdW-DF2, so their agreement shows little, and RPBE has no dispersion, so it binds large fragments too weakly. A star marks what is adsorbed. Each fragment is alone in its cell on a clean face, where a film that grows is crowded and rough. Energies are electronic, with no zero-point energy unless they say so. The slab is Ir96, with its lowest 64 atoms held, in a cell of 1.03 nm² by 27.5 Å, with a dipole correction. Its k-mesh is 2×2 shifted for structures and 3×3 shifted for energies, which are extrapolated from a Gaussian smearing of 0.2 eV. Each energy had a search for lower electronic states. rev-vdW-DF2's also tested for a magnet, and the other methods have spin only where it found one. Wavenumbers are with the slab held still, so by the reduced mass the stretch of a bond to one of its atoms is too low, by up to about half where that atom is much the lighter. Reactants and products are each at their lowest found, and apart, from runs that aren't among those timed here. Free molecules and solids were relaxed in rev-vdW-DF2 too, in cells and meshes of their own, and each method has one cutoff for them and the slab. Atoms count as bonded within 1.22 times the sum of their covalent radii plus 0.1 Å, and hollows of different stacking aren't told apart.", "search": "The learned potential PET-MAD began 18 scans and 40 guesses with the bonds half made, and refined the lowest, which it also tried at 24 other places. Another learned potential climbed from 32 copies of the lowest tops. DFT tried 4 of the lowest paths, and a lower one may exist. Moves between sites and conformers are taken to be faster than the step. One calculator jumped between all these structures, which is the likely cause of any warning on its trajectory's energy.", "known_errors": ["Against 15 barriers of small molecules on Ru, Rh, Ir and NiAl, derived from measurements (three are those of functionals that match molecular beams, one of them RPBE), the mean absolute error was 0.41 eV (46% of the mean size) in rev-vdW-DF2, 0.50 (55%) in r²SCAN+rVV10, 0.35 (39%) in optB88-vdW and 0.16 (18%) in RPBE. On average rev-vdW-DF2 put the 7 from the gas 0.56 eV (77%) too low, the 5 splittings on the surface 0.29 eV (31%) too low and the 3 recombinations 0.28 eV (22%) too high. In rev-vdW-DF2, 29 differences between them of over 0.2 eV (0.87 on average) were 58% off, and 86% had the right sign. So rev-vdW-DF2 missed our pass mark (0.2 eV and 25%, with differences under 50% off and 85% right in sign). RPBE met it. Trends between faces are barely tested. No measured case had a halogen, a precursor or a large ligand, or was on Mo or a silicide.", "A random 162 steps were searched again on PET-MAD alone, about three times as hard and from another seed. In rev-vdW-DF2 its top was over 0.1 eV lower (about 14% of a typical barrier) in 24, and that much higher in 11. Only 10 of the lower ones were converged saddles that lead to the products, and those were at most 0.5 eV lower.", "As a test of the program alone, VASP made r²SCAN+rVV10 single points on the same structures for 1099 steps of smaller fragments without spin. Its barriers differed from our DFT code's by a mean 0.004 eV (0.6% of their mean size), and by at most 0.03."], "outcome": "The top is a saddle that was converged on DFT's forces, with a negative curvature along its mode. DFT relaxations from its two sides gave the structures before and after it. Those could stop at 0.05 eV/Å, so either may be a shelf and no true minimum.", "top_above_the_reactants_eV": {"rev-vdW-DF2": 2.45, "r²SCAN+rVV10": 2.57, "optB88-vdW": 2.54, "RPBE": 2.76, "range": "0.31 eV, 12% of their mean size (0.12 eV without RPBE)"}, "top_above_the_free_molecule_eV": {"rev-vdW-DF2": 1.82, "r²SCAN+rVV10": 1.8, "optB88-vdW": 1.94, "RPBE": 2.59, "range": "0.79 eV, 39% of their mean size (0.14 eV without RPBE)", "signs": "agree"}, "reaction_energy_eV": {"rev-vdW-DF2": -0.07, "r²SCAN+rVV10": -0.17, "optB88-vdW": 0.08, "RPBE": 0.38, "range": "0.55 eV, 314% of their mean size (0.25 eV without RPBE)", "signs": "differ"}, "rates": {"about": "By transition-state theory, at kT/h over the highest in free energy of the top and the two sides, with no tunnelling, diffusion or count of equivalent paths. Where two fragments meet, a constant is per site, and is to be multiplied by both coverages. The adsorbate's atoms vibrate harmonically on a rigid slab, with imaginary modes and those under 50 cm⁻¹ raised to that, which understates the entropy of what is loosely bound.", "°C": [200, 300, 400], "forward": {"rev-vdW-DF2_zero_point_change_to_the_top_eV": -0.08, "rev-vdW-DF2_prefactor_over_the_top_at_300_°C_per_s": "9.2e+11", "log10_rate_constant_per_s": {"rev-vdW-DF2": [-13.2, -8.8, -5.7], "r²SCAN+rVV10": [-14.5, -9.9, -6.6], "optB88-vdW": [-14.2, -9.6, -6.4], "RPBE": [-16.6, -11.6, -8.1], "range": [3.4, 2.8, 2.4], "range_without_RPBE": [1.3, 1.1, 0.9]}}, "backward": {"rev-vdW-DF2_zero_point_change_to_the_top_eV": -0.05, "rev-vdW-DF2_prefactor_over_the_top_at_300_°C_per_s": "1.7e+13", "log10_rate_constant_per_s": {"rev-vdW-DF2": [-13.2, -8.5, -5.2], "r²SCAN+rVV10": [-15.5, -10.4, -6.9], "optB88-vdW": [-12.5, -8.0, -4.8], "RPBE": [-11.7, -7.3, -4.2], "range": [3.8, 3.1, 2.7], "range_without_RPBE": [3.0, 2.4, 2.1]}}, "from_the_gas": {"about": "Of an ideal gas that is trapped at every collision, and then either leaves or takes this step, on 15 sites a nm².", "collisions_per_site_and_s_at_10_Pa": [15000.0, 14000.0, 13000.0], "log10_chance_per_collision": {"rev-vdW-DF2": [-22.8, -19.4, -16.9], "r²SCAN+rVV10": [-22.5, -19.1, -16.7], "optB88-vdW": [-24.0, -20.4, -17.8], "RPBE": [-30.9, -26.1, -22.6], "range": [8.4, 7.0, 5.9], "range_without_RPBE": [1.5, 1.3, 1.1]}}}, "in_rev-vdW-DF2": {"apart": {"N2*": "N to 1 Ir", "N*": "N to 3 Ir"}, "along_the_path": {"before": {"eV_against_the_top_on_the_structures_mesh": -1.64, "parting_N1–N2_Å": 1.16, "bonded": "N to 1 Ir (×2)"}, "top": {"eV_against_the_top_on_the_structures_mesh": 0.0, "parting_N1–N2_Å": 1.79, "bonded": "N to 2 Ir; N to 3 Ir"}, "after": {"eV_against_the_top_on_the_structures_mesh": -2.07, "parting_N1–N2_Å": 2.95, "bonded": "N to 3 Ir (×2)"}}, "at_the_top": {"bonds_to_the_slab_Å": {"N1–Ir(s)": [1.92, 2.0], "N2–Ir(s)": [1.92, 2.08, 2.4]}, "own_bonds_Å": {"N1–N2": 1.79}, "bader_charge_e": -1.05, "bader_charges_e": {"N1": -0.49, "N2": -0.56}, "work_function_eV": {"clean": 5.75, "with_it": 5.91}, "d_band_centre_of_the_bonded_atoms_when_clean_eV": -2.13, "largest_move_of_a_slab_atom_Å": 0.19, "wavenumbers_cm-1": "563i 209 348 393 559 569", "structure_Å": "N1 0.00 0.00 1.54; N2 0.79 -1.60 1.40; Ir(s) -0.81 -1.19 0.15; Ir(s) 0.66 1.16 0.16; Ir(s) 0.67 -3.58 0.05; Ir(s) 2.11 -1.25 0.05"}}, "notes": ["No barrier was sought between the gas and its adsorbed state."], "run_times": ["a search for a fragment's poses with the learned potential PET-MAD (98 atoms): 188 s on 16 vCPUs (AMD EPYC).", "a search for a step's saddles with the learned potential PET-MAD (98 atoms): 772 s on 16 vCPUs (AMD EPYC).", "rev-vdW-DF2 search for a saddle and its ends in our DFT code, with the learned potential PET-MAD choosing the steps, 2 runs (98 atoms): 673 to 1,027 s each on 16 vCPUs (AMD EPYC).", "rev-vdW-DF2 relaxation of a slab in our DFT code (96 atoms): 58 s on 16 vCPUs (AMD EPYC).", "rev-vdW-DF2 single point on a slab in our DFT code, with a search for lower electronic states, 3 runs (96 to 98 atoms): 30 to 518 s each on 16 vCPUs (AMD EPYC).", "r²SCAN+rVV10 single point on a slab in our DFT code, with a search for lower electronic states, 2 runs (96 to 98 atoms): 206 to 277 s each on 16 vCPUs (AMD EPYC).", "optB88-vdW single point on a slab in our DFT code, with a search for lower electronic states, 2 runs (96 to 98 atoms): 52 to 61 s each on 16 vCPUs (AMD EPYC).", "RPBE single point on a slab in our DFT code, with a search for lower electronic states, 2 runs (96 to 98 atoms): 39 to 42 s each on 16 vCPUs (AMD EPYC).", "searches for saddles and their ends with a learned potential, and not DFT (98 atoms): 20 s on one shared H100.", "rev-vdW-DF2 force constants of an adsorbate by finite differences in our DFT code (98 atoms): 304 s on 16 vCPUs (AMD EPYC)."]}